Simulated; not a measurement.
{"formula": "Sc2GeP", "space_group": "R-3m", "property": "plasma frequency and Fermi velocity", "method": {"name": "r²SCAN", "program": "The DFT code and BoltzTraP2 26.3.1", "known_error": "In our tests on 28 metals, its plasma frequencies missed the measured ones by 13% in the median and were mostly too high, most of all in the magnets Fe and FeSn, at 1.7 and 2.6 times the measured."}, "notes": ["BoltzTraP2 interpolated the bands from 728 irreducible k-points. The sums over the Fermi surface are at 300 K, without spin–orbit coupling. The plasma frequency is Drude's, unscreened. All electrons are taken to have one mean free path λ, which isn't calculated. Correlations that make electrons heavier are left out."], "values": {"plasma_frequency_eV": 4.21, "rms_fermi_velocity_1e5_m_per_s": 6.26, "resistivity_times_mean_free_path_1e-16_ohm_m2": 17.6, "lowest_plasma_frequency_eV": 2.48, "highest_plasma_frequency_eV": 4.85, "resistivity_times_mean_free_path_along_best_axis_1e-16_ohm_m2": 13.1, "resistivity_times_mean_free_path_along_worst_axis_1e-16_ohm_m2": 56.6}, "structure": {"cell": {"a": 3.683, "c": 20.203}, "sites": [["Sc", "6c", 0, 0, 0.2424], ["Ge", "3a", 0, 0, 0], ["P", "3b", 0, 0, 0.5]], "relaxed_in": "r²SCAN", "starting_structure": "a calculated one from the Alexandria database"}, "ground_state": {"method": "r²SCAN", "program": "dft", "energy_above_hull_meV_per_atom": 108, "magnetic_order": "none"}, "notes_on_the_results": {"notes": ["The plasma frequency is 4.85 eV in the ab plane and 2.48 along c, with a root mean square of 4.21. On their own k-mesh, these sums have 0.34 states per eV and atom at the Fermi level.", "The resistivity times λ is 13.1 × 10⁻¹⁶ Ω m² in the ab plane and 56.6 along c, with a harmonic mean of 17.6.", "The remaining notes are on the crystal's structure and ground state.", "Another structure of this formula, one from Alexandria in space group Cmcm, lies 103 meV per atom below the crystal."]}, "run_times": {"this_property": ["r²SCAN single point with band energies, 4 runs (4 atoms, 578 k-points): from 14 s (bands at 132 k-points) to 22 s (bands at 320 k-points) on 4 vCPUs (Intel Xeon), summing to 77 s.", "r²SCAN single point with band energies (4 atoms, 578 k-points, bands at 728 k-points): 9 s on 16 vCPUs (Intel Xeon).", "BoltzTraP2, band interpolation and Boltzmann transport, 3 runs (4 atoms, 4 bands): from 8 s (132 irreducible k-points) to 9 s (728 irreducible k-points) on 4 vCPUs (Intel Xeon), summing to 25 s.", "Together these used 9.2 vCPU-minutes."]}}